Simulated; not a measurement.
{"formula": "MgTi2(PO4)3", "space_group": "R-3c", "property": "relaxed structure and formation energy", "method": {"name": "r²SCAN", "program": "dft", "known_error": "On oxides and halides in our tests, it missed measured formation enthalpies by 0.07 eV per atom and volumes by 1% on average. Its competing phases and elements may have used any of our builds. Put on one zero, their energies agreed within 0.13 meV per atom in nine of ten, but about one magnetic run in fifty ended in another state."}, "notes": ["A learned potential took the relaxation's first steps, and DFT finished it. No distortion of lower symmetry was looked for, except any that an order of spins or orbitals brings, so the crystal may be unstable against one.", "The hull is built from a list of measured and predicted phases of these elements, in the same method. Most of those were relaxed by a learned potential and then loosely by DFT, which in a few left the potential's cell as it was.", "In our tests the cohesive energies of 22 transition metals missed by 0.4 eV per atom on average, and a compound carries its elements' errors in proportion.", "A label such as O1 counts that element's sites, in the structure's order.", "Through its 6 O, Mg shares faces with 2 Ti, and corners with 6 P. Through its 6 O, Ti shares a face with 1 Mg, and corners with 6 P. Through its 4 O, P shares corners with 2 Mg and 4 Ti.", "Our list of phases has no other structure of this formula, so none was compared.", "The relaxed crystal is itself among the listed phases, one from the Materials Project.", "r²SCAN can choose the wrong magnetic order, or give one to a crystal that really has none."], "caution": "Some of these results are doubtful; see the notes after them.", "structure": {"cell": {"a": 8.594, "c": 20.466}, "sites": [["Mg", "6b", 0, 0, 0], ["Ti", "12c", 0, 0, 0.1441], ["P", "18e", 0.2962, 0, 0.25], ["O", "36f", 0.0085, 0.198, 0.3109], ["O", "36f", 0.0169, 0.183, 0.9252]], "relaxed_in": "r²SCAN", "before_relaxation": {"source": "a calculated one from the Materials Project", "space_group": "R-3c", "cell": {"a": 8.66, "c": 20.734}, "sites": [["Mg", "6b", 0, 0, 0], ["Ti", "12c", 0, 0, 0.1447], ["P", "18e", 0.2962, 0, 0.25], ["O", "36f", 0.0071, 0.1973, 0.3105], ["O", "36f", 0.0175, 0.1829, 0.9246]]}}, "values": {"formation_energy_eV_per_atom": -2.805, "energy_above_hull_meV_per_atom": 9, "cohesive_energy_eV_per_atom": 5.88, "band_gap_eV": 0.24, "gap_is_direct": true, "least_direct_gap_eV": 0.24, "density_g_per_cm3": 3.08, "volume_Å3_per_atom": 12.12, "magnetic_order": "ferromagnetic", "kind_of_order_is_decided_in_this_method": false, "net_moment_μB_per_formula_unit": 1.0, "dimensions_of_bonding": 3, "is_polar": false, "nearest_neighbours_Å": {"P–O": 1.53, "Ti–O": 1.9, "Mg–O": 2.15}, "neighbours": {"Mg": "6 O at 2.15 Å", "Ti": "6 O (3 at 1.90 and 3 at 2.07 Å) [TiO₆ octahedron, angles 78 to 99°]", "P": "4 O (2 at 1.53 and 2 at 1.54 Å)", "O1": "1 P at 1.53 Å and 1 Ti at 1.90 Å (P–O–Ti 154°)", "O2": "1 P at 1.54 Å, 1 Ti at 2.07 Å and 1 Mg at 2.15 Å"}, "shortest_distances_of_other_pairs_Å": {"Mg–Ti": 2.95}, "lowest_mixture_of_other_formulas": [{"formula": "MgTi4(PO4)6", "space_group": "R-3", "share_of_atoms": 0.518, "formation_energy_eV_per_atom": -2.796, "structure_is_from": "the Materials Project"}, {"formula": "MgTi2O2(PO4)2", "space_group": "P2_1/c", "share_of_atoms": 0.389, "formation_energy_eV_per_atom": -2.928, "structure_is_from": "the Materials Project"}, {"formula": "Mg2P2O7", "space_group": "P2_1/c", "share_of_atoms": 0.082, "formation_energy_eV_per_atom": -2.772, "structure_is_from": "the Materials Project"}, {"formula": "P", "share_of_atoms": 0.011}], "energy_above_that_mixture_meV_per_atom": 9}, "notes_on_the_results": {"notes": ["The formation energy is relative to hcp Mg, ω-Ti (lower in r²SCAN than its usual form), black P (measured enthalpies usually start from red P or else from white P, which lies higher) and O₂ molecules.", "The magnetic order is undecided, since the lowest states are too close to rank with confidence.", "The gap depends on the order: in r²SCAN and on the same k-points, another state, with opposed spins and no net moment, has a gap that is 0.05 eV wider.", "The band gap is direct, at a point near k = (0, 0, 0.94). Both edges of the gap belong to the majority spin. Here k is in the reciprocal axes of the conventional cell.", "Without a U, the gap in r²SCAN of a compound with moments on an open d shell can be several times too narrow."]}, "run_times": {"relaxation_and_ground_state": ["The learned potential PET-MAD, first guess at the structure, which DFT may not use (36 atoms): 18 s on 4 vCPUs (AMD EPYC).", "r²SCAN single point, 5 runs (36 atoms, 3×3×3 k-mesh): from 19 s (light settings) to 53 s (spin-polarised, light settings) on 4 vCPUs (Intel Xeon), summing to 3.2 min.", "r²SCAN single point, 16 runs (spin-polarised): from 8 s (36 atoms, 3×3×3 k-mesh, light settings) to 46 s (72 atoms, 16 k-points, light settings) on 16 vCPUs, summing to 6.4 min.", "r²SCAN relaxation (36 atoms, 50 k-points, spin-polarised, 6 steps): 27 s on 16 vCPUs (Intel Xeon).", "r²SCAN single point with band energies, 2 runs (36 atoms, 98 k-points, spin-polarised): 27 s (bands at 62 k-points) and 33 s (bands at 19 k-points) on 16 vCPUs.", "Together these used 2.3 vCPU-hours."]}}